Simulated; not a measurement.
{"formula": "Mn2SnF6", "space_group": "P-31m", "property": "band gap and magnetic moments under pressure", "method": {"name": "r²SCAN+U (U = 1.7 eV on Mn), from cells of slightly less and more volume with the shape and atoms relaxed, at 0 K", "program": "dft", "known_error": "In our tests of r²SCAN on nine mostly stiff crystals without moments, the gap's dE/d ln V was on average 1.0 eV from the measured one and its dE/dP 7 meV per GPa, though a soft crystal's error per GPa can be many times that, and those tests say nothing of a magnet's slopes."}, "notes": ["The slopes leave out spin–orbit coupling, which can change them.", "The remaining notes are on the crystal's structure and ground state.", "In our tests on five chlorides and bromides, the gap in r²SCAN with a U was up to 1.5 eV too narrow. We have tested no fluoride, whose gap may be several eV too narrow.", "r²SCAN+U can choose the wrong magnetic order, or give one to a crystal that really has none."], "caution": "Some of these results are doubtful; see the notes after them.", "structure": {"cell": {"a": 5.593, "c": 4.993}, "sites": [["Mn", "2c", "1/3", "2/3", 0], ["Sn", "1b", 0, 0, 0.5], ["F", "6k", 0.3547, 0, 0.2231]], "relaxed_in": "r²SCAN+U (U = 1.7 eV on Mn)", "starting_structure": "a calculated one from the Alexandria database"}, "values": {"gap_slope_with_pressure_meV_per_GPa": -64.2, "gap_slope_with_log_volume_eV": 3.91, "least_direct_gap_slope_with_log_volume_eV": null, "log_moment_slope_with_log_volume": 0.0, "hydrostatic_bulk_modulus_GPa": 61.0}, "ground_state": {"method": "r²SCAN+U", "program": "dft", "energy_above_hull_meV_per_atom": 68, "band_gap_eV": 3.51, "band_gap_with_spin_orbit_eV": 3.48, "magnetic_order": "antiferromagnetic", "kind_of_order_is_decided_in_this_method": false}, "notes_on_the_results": {"notes": ["With 2% less and more volume (steps of 0.02 in ln V), and the shape and atoms relaxed, in the same magnetic order, the pressure changes by +1.24 and −1.19 GPa, which is a bulk modulus of 61.0 GPa. Each 1% of volume changes a by 0.06% and c by 0.87%.", "The r²SCAN+U gap changes by −82 meV when squeezed and by +74 meV when stretched, so dE/d ln V is 3.91 eV and dE/dP is −64.2 meV per GPa.", "The least direct gap changes by −45 meV when squeezed and by +33 meV when stretched. Those make no single slope. The squeezed side alone gives a dE/d ln V of 2.26 eV and the stretched side 1.67, and neither counts as a result.", "The integral of the spin density's size, which is 1.11 μB per atom, changes by 0.00% when squeezed and by 0.00% when stretched, so d ln m/d ln V is 0.00.", "The remaining notes are on the crystal's structure and ground state.", "The magnetic order is undecided, since the lowest states are too close to rank with confidence.", "The gap depends on the order: in r²SCAN+U and on the same k-points, another state, with a net moment of 10.0 μB per formula unit, has a gap that is 0.46 eV narrower."]}, "run_times": {"this_property": ["r²SCAN+U relaxation in a fixed cell, 7 runs (18 atoms, 196 k-points, spin-polarised): from 6 s to 16 s (both of those: 1 step) on 16 vCPUs (AMD EPYC), summing to 74 s.", "r²SCAN+U single point with band energies, 3 runs (18 atoms, 196 k-points, bands at 32 k-points, spin-polarised): 13 to 14 s each on 16 vCPUs (AMD EPYC), summing to 40 s.", "Together these used 30 vCPU-minutes."]}}